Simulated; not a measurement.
{"material": "amorphous SiO₂/largely crystalline HfO₂ with an oxide layer of 50% Ge and 50% In", "family": "dipole layers between amorphous silica and largely crystalline hafnia", "design": {"dopant": "In", "codopant": "Ge", "share": 50}, "added_cations_1e14_per_cm2": {"Ge": 3.63, "In": 3.63}, "method": "Learned potentials made this structure. NEP89 quenched the two films, and PET-MAD relaxed them, and then, with every mass set to 25 u, melted the middle of the stack at 5000 K, held it at 3200 K for 4.5 ps, cooled it to 1400 K in 9 ps and then to 100 K, and relaxed it. r²SCAN at 500 eV (PAW, Γ point, dipole correction) then relaxed it for up to 12 steps, towards 0.12 eV/Å. Atoms tagged 0 stayed where the potentials put them, and those tagged 2 moved as one body. The undoped stacks' and crystalline oxides' values were calculated beforehand in the DFT code, with the same PAW files. A threshold shift is the vacuum step of a blank, which is the same stack with a layer of HfO₂, less this stack's.", "check_against_measurements": "This method missed its check: for six elements, differences between mean shifts were 0.32 V off, where 0.25 was allowed and predicting no change gives 0.44. That supports a large change's direction, and not its size. The other quantities are unchecked. No measured shift was compared for Ge. No measured shift was compared for In.", "limits": "There is no silicon channel, gate metal or fixed charge, and the layer was put at the interface by hand. The potentials have no explicit long-range electrostatics. PET-MAD's energies favour large dipoles more than r²SCAN's do, so it probably exaggerates differences between layers. The slab's free faces can set its gap. The melt's height is fixed by an assumed volume for each oxide, which the added thickness mostly repeats.", "note": "This is one small glass. Its step scatters from glass to glass by 0.6 to 1.2 V, depending on the layer, so only the mean of many is a prediction. A state's shares are as the DFT code divides it among the atoms, and another division would give other shares.", "zero_of_the_shifts": "The blank only adds HfO₂ to HfO₂, which should shift nothing, yet its vacuum step lies 0.26 ± 0.05 V from that of the stack with no layer, for an unknown cause. So the zero of these shifts is unsure by about that much, and those from the blank were mostly more negative than the measured ones. This layer's mean shift is negative from the blank and positive from the stack with no layer, so the calculation doesn't show which way it moves a threshold.", "threshold_shift_of_all_cells_V": {"mean": -0.031, "standard_error": 0.067, "cells": 126, "mean_from_the_stack_with_no_layer": 0.234}, "r2SCAN": {"vacuum_step_hafnia_less_silica_eV": -1.364, "slab_gap_eV": 3.031, "highest_filled_state_shares": {"O": 0.96, "Si": 0.0, "Hf": 0.03, "Ge": 0.0, "In": 0.02}, "lowest_empty_state_shares": {"O": 0.56, "Si": 0.01, "Hf": 0.07, "Ge": 0.05, "In": 0.31}, "threshold_shift_V": 0.31, "largest_force_left_eV_per_angstrom": 0.113, "dopants": {"Ge": {"effective_coordination_number": 3.93, "oxygen_bond_angstrom": 1.761, "share_of_its_oxygens_on_Si": 0.13, "share_of_its_oxygens_on_Hf": 0.67}, "In": {"effective_coordination_number": 4.27, "oxygen_bond_angstrom": 2.09, "share_of_its_oxygens_on_Si": 0.12, "share_of_its_oxygens_on_Hf": 0.75}}, "Si_O_Si_bridges": 45, "oxygens_on_one_Si": 6, "O_O_bonds": 0}, "structure_from_the_learned_potentials": {"cell_angstrom": [10.5, 10.5, 29.0], "elements": "O Si O O O Si Si Si Si O O Si O O Si O O Si O O O Si O O O O O Si Si Si O O O O O Si O Si O Si O O O Si Si O O O Si Si O O Si O Si O O O O O O Si O O Si O O O O O O Si Hf O O Hf O Hf O Hf O O Hf O Hf O O O O O Hf Hf Hf O O Hf O O O Hf O Hf O Hf O O O O Hf Hf Hf Hf O Hf O O O Hf O O O O O Hf O Hf O O O O Hf O O O O Hf O O O O O Hf O O O O O Ge O In O In O O In O O O In O Ge O O Ge O Ge", "tags": "0001011010000111101011011110001101000101110000011001111010000110010101112222112111222211111122212211222211112211122221122121221111122111212222111111111111111111111111", "positions_angstrom": [[9.705, 2.914, 5.213], [5.353, 4.503, 6.624], [2.316, 9.972, 5.738], [6.351, 3.513, 10.451], [0.91, 6.389, 7.553], [9.277, 6.036, 11.862], [4.606, 3.026, 13.908], [0.956, 6.766, 5.954], [1.64, 7.181, 11.514], [6.154, 0.969, 7.819], [7.594, 1.298, 5.651], [10.492, 2.656, 8.363], [0.578, 3.699, 7.268], [7.536, 8.584, 10.069], [4.989, 2.777, 10.956], [1.661, 7.387, 9.906], [1.62, 10.342, 10.562], [9.18, 1.547, 5.99], [5.417, 9.964, 9.898], [6.654, 5.392, 6.244], [1.275, 3.548, 11.608], [1.224, 9.945, 12.128], [1.204, 1.643, 8.741], [1.61, 0.396, 13.368], [10.07, 9.81, 12.128], [3.23, 3.758, 13.526], [9.364, 4.428, 12.038], [7.882, 5.614, 7.25], [3.874, 9.891, 6.274], [2.011, 6.292, 8.739], [8.249, 5.066, 15.639], [6.268, 6.214, 9.854], [5.508, 2.968, 6.107], [2.582, 5.915, 11.874], [10.183, 0.298, 5.64], [0.75, 9.684, 6.203], [4.953, 0.424, 5.572], [7.608, 7.099, 9.528], [9.308, 1.839, 7.588], [2.447, 4.524, 11.036], [9.72, 0.189, 9.71], [3.902, 3.936, 10.941], [0.666, 5.363, 5.131], [6.073, 1.426, 6.254], [3.725, 6.947, 6.436], [9.153, 5.271, 6.405], [5.13, 4.514, 8.245], [2.041, 4.869, 9.484], [10.199, 3.277, 11.278], [10.303, 4.247, 5.946], [4.221, 5.457, 5.979], [9.942, 3.371, 9.69], [0.769, 0.129, 9.188], [7.618, 0.318, 11.288], [6.317, 4.667, 9.334], [3.804, 10.355, 7.838], [9.703, 1.847, 11.82], [2.442, 7.147, 5.5], [4.506, 8.368, 6.199], [0.769, 9.697, 7.836], [0.193, 8.203, 5.737], [6.609, 9.596, 10.91], [0.285, 2.825, 15.174], [7.91, 7.113, 7.9], [4.909, 0.551, 8.788], [1.988, 8.52, 12.324], [7.689, 4.542, 8.471], [4.484, 1.751, 9.799], [3.37, 6.848, 8.033], [5.192, 2.346, 12.512], [8.768, 6.376, 10.386], [9.229, 0.399, 11.242], [0.877, 6.508, 23.43], [0.869, 2.506, 21.862], [0.877, 5.032, 22.046], [4.375, 1.254, 23.443], [0.507, 8.388, 17.984], [2.584, 10.306, 18.596], [2.627, 5.358, 23.863], [0.986, 2.426, 19.709], [7.896, 3.706, 18.014], [7.839, 8.744, 17.996], [6.124, 3.918, 22.336], [6.127, 0.106, 23.869], [0.873, 1.251, 23.442], [7.873, 10.285, 22.048], [5.581, 4.014, 14.756], [2.326, 0.148, 16.518], [2.757, 1.226, 19.977], [4.306, 1.825, 14.959], [7.766, 2.603, 19.75], [9.6, 3.629, 16.749], [7.875, 6.507, 23.433], [4.372, 7.755, 21.855], [0.875, 10.286, 22.041], [4.509, 2.412, 19.65], [2.624, 2.548, 23.817], [7.87, 2.508, 21.857], [5.817, 8.922, 20.148], [9.58, 9.884, 18.33], [6.128, 7.797, 23.81], [7.874, 1.256, 23.441], [4.376, 10.282, 22.054], [2.625, 3.916, 22.341], [7.93, 2.502, 15.778], [6.605, 7.675, 14.992], [6.12, 1.193, 19.894], [2.909, 7.466, 16.25], [6.125, 9.169, 22.338], [9.624, 9.172, 22.327], [4.337, 0.293, 16.093], [6.394, 4.11, 16.559], [9.647, 3.265, 20.242], [4.376, 6.502, 23.438], [2.619, 7.8, 23.808], [9.617, 2.552, 23.819], [7.871, 7.757, 21.848], [1.159, 6.731, 16.727], [1.637, 6.296, 18.795], [9.626, 5.363, 23.86], [4.374, 5.031, 22.047], [0.535, 2.988, 17.914], [9.625, 7.803, 23.798], [8.288, 6.714, 17.532], [4.372, 2.504, 21.858], [2.624, 9.168, 22.333], [0.19, 6.738, 12.006], [2.244, 4.938, 16.57], [6.346, 6.047, 17.136], [9.798, 9.117, 20.189], [0.264, 7.326, 19.796], [9.626, 0.108, 23.858], [6.125, 5.356, 23.861], [0.434, 5.9, 14.75], [9.051, 6.568, 19.36], [6.341, 10.161, 18.577], [2.62, 0.106, 23.862], [6.098, 3.679, 20.253], [7.874, 5.035, 22.045], [0.877, 7.757, 21.844], [6.122, 2.549, 23.812], [9.623, 3.92, 22.342], [4.549, 6.451, 19.135], [2.857, 8.829, 20.039], [2.685, 3.72, 20.014], [4.736, 9.429, 14.73], [0.706, 0.541, 18.816], [9.171, 6.29, 14.737], [6.074, 8.924, 12.284], [1.731, 4.243, 14.701], [4.842, 3.611, 17.865], [3.248, 5.019, 18.387], [9.37, 7.563, 15.943], [4.319, 0.919, 18.129], [4.939, 7.52, 16.26], [4.706, 9.088, 17.69], [8.452, 6.565, 13.167], [7.514, 10.408, 14.182], [0.82, 0.813, 15.188], [9.52, 0.225, 16.232], [4.398, 7.89, 19.986], [6.438, 0.391, 16.62], [10.023, 5.483, 17.302], [6.323, 9.083, 14.005], [8.249, 0.832, 18.754], [7.891, 0.771, 15.662]]}, "structure_after_r2SCAN": {"cell_angstrom": [10.5, 10.5, 29.0], "elements": "O Si O O O Si Si Si Si O O Si O O Si O O Si O O O Si O O O O O Si Si Si O O O O O Si O Si O Si O O O Si Si O O O Si Si O O Si O Si O O O O O O Si O O Si O O O O O O Si Hf O O Hf O Hf O Hf O O Hf O Hf O O O O O Hf Hf Hf O O Hf O O O Hf O Hf O Hf O O O O Hf Hf Hf Hf O Hf O O O Hf O O O O O Hf O Hf O O O O Hf O O O O Hf O O O O O Hf O O O O O Ge O In O In O O In O O O In O Ge O O Ge O Ge", "tags": "0001011010000111101011011110001101000101110000011001111010000110010101112222112111222211111122212211222211112211122221122121221111122111212222111111111111111111111111", "positions_angstrom": [[9.705, 2.914, 5.213], [5.353, 4.503, 6.624], [2.316, 9.972, 5.738], [6.315, 3.491, 10.44], [0.91, 6.389, 7.553], [9.25, 6.024, 11.803], [4.451, 2.798, 13.798], [0.956, 6.766, 5.954], [1.63, 7.145, 11.512], [6.154, 0.969, 7.819], [7.594, 1.298, 5.651], [10.492, 2.656, 8.363], [0.578, 3.699, 7.268], [7.522, 8.609, 9.977], [4.94, 2.746, 10.896], [1.66, 7.379, 9.91], [1.616, 10.31, 10.535], [9.18, 1.547, 5.99], [5.392, 9.998, 9.923], [6.654, 5.392, 6.244], [1.193, 3.588, 11.624], [1.216, 9.915, 12.091], [1.204, 1.643, 8.741], [1.603, 0.378, 13.312], [10.059, 9.784, 12.103], [3.104, 3.566, 13.404], [9.26, 4.412, 11.986], [7.882, 5.614, 7.25], [3.874, 9.891, 6.274], [2.011, 6.292, 8.739], [8.04, 4.819, 15.467], [6.296, 6.197, 9.878], [5.508, 2.968, 6.107], [2.589, 5.894, 11.881], [10.183, 0.298, 5.64], [0.75, 9.684, 6.203], [4.953, 0.424, 5.572], [7.61, 7.105, 9.509], [9.308, 1.839, 7.588], [2.418, 4.51, 11.039], [9.71, 0.194, 9.701], [3.867, 3.917, 10.911], [0.666, 5.363, 5.131], [6.073, 1.426, 6.254], [3.725, 6.947, 6.436], [9.153, 5.271, 6.405], [5.13, 4.514, 8.245], [2.007, 4.869, 9.49], [10.129, 3.27, 11.261], [10.303, 4.247, 5.946], [4.221, 5.457, 5.979], [9.92, 3.372, 9.673], [0.759, 0.127, 9.178], [7.6, 0.26, 11.312], [6.316, 4.657, 9.336], [3.804, 10.355, 7.838], [9.665, 1.832, 11.802], [2.442, 7.147, 5.5], [4.506, 8.368, 6.199], [0.769, 9.697, 7.836], [0.193, 8.203, 5.737], [6.594, 9.554, 10.882], [0.049, 2.583, 14.962], [7.91, 7.113, 7.9], [4.909, 0.551, 8.788], [1.95, 8.485, 12.326], [7.689, 4.542, 8.471], [4.421, 1.778, 9.708], [3.37, 6.848, 8.033], [5.091, 2.18, 12.404], [8.814, 6.416, 10.324], [9.206, 0.373, 11.232], [0.656, 6.095, 23.228], [0.648, 2.093, 21.66], [0.656, 4.618, 21.844], [4.154, 0.841, 23.24], [0.42, 8.112, 17.818], [2.349, 9.928, 18.402], [2.406, 4.945, 23.66], [0.766, 2.055, 19.504], [7.71, 3.386, 17.847], [7.63, 8.392, 17.82], [5.904, 3.505, 22.134], [5.906, -0.307, 23.667], [0.652, 0.838, 23.24], [7.652, 9.872, 21.846], [5.416, 3.786, 14.636], [2.123, -0.165, 16.344], [2.532, 0.834, 19.793], [4.145, 1.571, 14.812], [7.558, 2.225, 19.55], [9.414, 3.336, 16.564], [7.654, 6.094, 23.231], [4.151, 7.342, 21.653], [0.654, 9.873, 21.839], [4.291, 2.013, 19.458], [2.403, 2.135, 23.615], [7.649, 2.095, 21.655], [5.578, 8.522, 19.938], [9.379, 9.526, 18.138], [5.907, 7.384, 23.608], [7.653, 0.843, 23.239], [4.155, 9.87, 21.852], [2.404, 3.503, 22.139], [7.728, 2.224, 15.601], [6.449, 7.363, 14.847], [5.904, 0.808, 19.698], [2.709, 7.132, 15.974], [5.904, 8.756, 22.136], [9.403, 8.759, 22.125], [4.131, -0.006, 15.897], [6.189, 3.79, 16.44], [9.434, 2.89, 20.044], [4.155, 6.089, 23.235], [2.398, 7.387, 23.606], [9.396, 2.139, 23.616], [7.65, 7.344, 21.646], [0.968, 6.432, 16.528], [1.447, 5.948, 18.572], [9.405, 4.95, 23.658], [4.153, 4.618, 21.845], [0.344, 2.627, 17.699], [9.404, 7.39, 23.596], [8.079, 6.372, 17.392], [4.151, 2.091, 21.655], [2.403, 8.756, 22.131], [0.188, 6.66, 11.99], [2.01, 4.609, 16.347], [6.132, 5.726, 17.001], [9.589, 8.756, 19.99], [0.12, 7.0, 19.599], [9.405, -0.305, 23.656], [5.904, 4.943, 23.659], [0.21, 5.634, 14.572], [8.902, 6.249, 19.181], [6.123, 9.778, 18.383], [2.4, -0.307, 23.659], [5.882, 3.284, 20.048], [7.654, 4.622, 21.843], [0.656, 7.344, 21.642], [5.901, 2.136, 23.61], [9.402, 3.507, 22.139], [4.302, 6.048, 18.946], [2.631, 8.43, 19.845], [2.463, 3.336, 19.811], [4.6, 9.152, 14.542], [0.478, 0.197, 18.638], [8.962, 6.069, 14.622], [6.036, 8.728, 12.152], [1.493, 3.978, 14.445], [4.614, 3.238, 17.672], [3.005, 4.617, 18.165], [9.22, 7.292, 15.869], [4.095, 0.545, 17.948], [4.738, 7.175, 16.058], [4.497, 8.743, 17.458], [8.36, 6.557, 13.056], [7.391, 10.098, 14.074], [0.63, 0.603, 15.089], [9.335, -0.038, 16.095], [4.167, 7.482, 19.795], [6.232, 0.116, 16.466], [9.836, 5.168, 17.121], [6.202, 8.787, 13.883], [8.047, 0.467, 18.572], [7.701, 0.496, 15.533]]}, "run_times": ["melt and quench of 2 cells with the learned potential PET-MAD, 64 runs (166 atoms): 2,093 to 8,731 s each on 4 vCPUs (AMD EPYC, Intel Xeon).", "r²SCAN relaxation, 128 runs (166 atoms): 123 to 1,197 s each on 16 vCPUs (AMD EPYC, Intel Xeon).", "HSE06 single point, 4 runs (166 atoms): 577 to 977 s each on 16 vCPUs (AMD EPYC, Intel Xeon)."]}